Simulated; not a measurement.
{"fragment": "HCHO", "formula": "CH2O", "covered_by": "O*, 12 in the cell, or 10.7 a nm²", "face": "Mo(110)", "about": "Part of a network of reactions for the thermal atomic layer deposition of Mo on itself. The slab was cut from the crystal at rev-vdW-DF2's lattice (a = 3.149 Å), and is 6.7 Å thick, with its lowest 50% of atoms held. In rev-vdW-DF2's tests of this slab with Cl, CO and an adatom, a finer k-mesh than the energies' moved an energy of adsorption by up to 0.03 eV (1.5%), a wider cell (where the site was the same) by 0.02 eV (0.8%), and more held layers by 0.02 eV (0.9%), where the percentages are of those energies' mean size. ", "method": "Plane-wave PAW DFT in our DFT code. rev-vdW-DF2 made the structures and vibrations, from starts that learned potentials proposed, and r²SCAN+rVV10, optB88-vdW and RPBE are single points on those structures. optB88-vdW is close kin to rev-vdW-DF2, so their agreement shows little. RPBE has no dispersion, so it binds large fragments too weakly, to the slab and to each other. A star marks what is adsorbed. Energies are electronic, with no zero-point energy unless they say so. PET-MAD ran with D3 dispersion. The slab is Mo64, with its lowest 32 atoms held, in a cell of 1.12 nm² by 22.5 Å, with a dipole correction. Its k-mesh is 2×2 shifted for structures and 3×3 for energies, which are extrapolated from a Gaussian smearing of 0.2 eV. Each energy had a search for lower electronic states. rev-vdW-DF2's also tested for a magnet, and the other methods have spin only where it found one. In a bond or a structure the slab's atoms are marked (s) and the layer's (l), and z is from the slab's highest atom under the layer alone. Atoms count as bonded within 1.22 times the sum of their covalent radii plus 0.1 Å, and hollows of different stacking aren't told apart. Wavenumbers are with the slab held still, so by the reduced mass the stretch of a bond to one of its atoms is too low, by up to about half where that atom is much the lighter. The layer is held still too, so the stretch of a heavy atom's bond to one of its light atoms can be several times too low. The layer's copies are spectators, and whatever the equation names is added to them. Every structure has that same count, which stay whole on the slab but are arranged anew, and its energy is taken against the layer alone, as its own search arranged it, which needn't be the lowest way. What is added can squeeze the spectators into the rest of a small cell, which can cost more than on a wide face at this coverage. Only a metal atom that is added, bare or in a complex, may bond to spectators, and not if one of its ligands is their like. Any other bond to one counts as another species, and so as another step. Whether such a layer would form, or last at a process's temperature, isn't tested here.", "the_layer_alone_in_rev-vdW-DF2": {"copies_by_their_bonds": {"O to 3 Mo": 11, "O to 4 Mo": 1}}, "known_errors": ["Against 9 binding energies of H, O and small molecules on Ru, Rh and Ir, derived from measurements, the mean absolute error was 0.33 eV (29% of the mean size) in rev-vdW-DF2, 0.49 (43%) in r²SCAN+rVV10, 0.33 (29%) in optB88-vdW and 0.29 (25%) in RPBE. In rev-vdW-DF2, all of them were too strong. RPBE's error is mostly that of NH₃ and two alkanes, which it binds too weakly or not at all. In rev-vdW-DF2, 7 differences between them of over 0.2 eV (0.61 on average) were 25% off, and 100% had the right sign. So rev-vdW-DF2 missed our pass mark (0.2 eV and 25%, with differences under 50% off and 85% right in sign). Trends between faces are barely tested. No measured case had a halogen, a precursor or a large ligand, or was on Mo or a compound.", "That check is of clean faces. Among spectators only two values were checked, water's binding among O on Ru and CO's barrier to burning among O on Rh (with 0.44 of a layer, against the measured 0.5), and the mean absolute error was 0.18 eV (20% of the mean size) in rev-vdW-DF2, 0.33 (37%) in r²SCAN+rVV10, 0.18 (21%) in optB88-vdW and 0.27 (30%) in RPBE. These are too few for a pass.", "A lower arrangement may exist. A fragment that is no step's reactant has seldom had such a start.", "Of 161 random states and tops on covered faces, a search twice as long from another seed found one lower by over 0.1 eV for 29 (18%), by 1.12 eV at most, and only a higher one for 25. It found one for 1 of the 2 that had none.", "In 14 random cases with no spin in the narrower cells, VASP's r²SCAN+rVV10 gave the saddles' heights over their two ends within 0.008 eV of this program's on average (1.0% of their mean size), and 0.04 eV at worst."], "search": "The learned potential PET-MAD relaxed 72 starts, and then 32 changes to the lowest. Some were set aside, as it bonded to a spectator (3 starts). Another learned potential relaxed the lowest again. DFT relaxed 6 of the proposed structures. The given state is from one that was taken from the path of a step.", "reaction": "HCHO(g) → HCHO*", "its_energy_eV": {"covered": {"rev-vdW-DF2": -2.02, "r²SCAN+rVV10": -2.27, "optB88-vdW": -1.93, "RPBE": -1.12, "range": "1.15 eV, 63% of their mean size (0.34 eV without RPBE)", "signs": "agree"}, "clean": {"rev-vdW-DF2": -2.39, "r²SCAN+rVV10": -2.68, "optB88-vdW": -2.33, "RPBE": -1.57}}, "rise_from_the_clean_face_eV": {"rev-vdW-DF2": 0.37, "r²SCAN+rVV10": 0.41, "optB88-vdW": 0.4, "RPBE": 0.45, "range": "0.08 eV, 20% of their mean size (0.04 eV without RPBE)", "signs": "agree"}, "in_rev-vdW-DF2": {"bonded": "C to 3 Mo; O to 2 Mo", "bonded_on_the_clean_face": "C to 3 Mo; H to 1 Mo; O to 2 Mo", "bonds_to_the_slab_Å": {"C1–Mo(s)": [2.43, 2.47, 2.48], "O4–Mo(s)": [2.07, 2.19]}, "own_bonds_Å": {"C1–H2": 1.1, "C1–H3": 1.12, "C1–O4": 1.42}, "bader_charge_e": -0.79, "bader_charges_e": {"C1": 0.06, "H2": 0.1, "H3": 0.06, "O4": -1.01}, "work_function_eV": {"the_layer_alone": 5.94, "with_it": 5.92}, "wavenumbers_cm-1": "175 232 311 368 481 554 896 1116 1139 1371 2757 2955", "to_the_nearest_spectators_Å": ["H3–O(l) 2.31", "O4–O(l) 2.89", "O4–O(l) 2.91"], "structure_Å": "C1 0.00 0.00 1.64; H2 -0.32 0.72 2.42; H3 -0.36 -1.00 1.99; O4 1.41 -0.04 1.51; Mo(s) -0.66 -1.46 -0.18; Mo(s) -1.44 1.11 -0.03; Mo(s) 1.23 1.23 -0.12; Mo(s) 2.02 -1.32 -0.17; O(l) -2.04 -2.30 1.08; O(l) 1.77 2.79 1.08; O(l) 3.29 -2.22 1.08"}, "run_times": ["a search for a fragment's layers with the learned potential PET-MAD (89 atoms): 1,288 s on 16 vCPUs (AMD EPYC).", "anneals by molecular dynamics, and relaxations with a learned potential, and not DFT (76 atoms): 125 s on one shared H100.", "relaxations with a learned potential, and not DFT, 2 runs (76 to 80 atoms): 2 s each on one shared H100.", "rev-vdW-DF2 relaxation of a slab in our DFT code, 11 runs (76 to 80 atoms): 40 to 394 s each on 16 vCPUs (AMD EPYC, Intel Xeon).", "rev-vdW-DF2 single point on a slab in our DFT code, with a search for lower electronic states, 3 runs (76 to 80 atoms): 17 to 581 s each on 16 vCPUs (AMD EPYC, Intel Xeon).", "a search for a fragment's poses with the learned potential PET-MAD (68 atoms): 79 s on 16 vCPUs (AMD EPYC).", "a search for a fragment's poses among spectators with the learned potential PET-MAD (80 atoms): 252 s on 16 vCPUs (AMD EPYC).", "r²SCAN+rVV10 single point on a slab in our DFT code, with a search for lower electronic states, 2 runs (76 to 80 atoms): 117 to 194 s each on 16 vCPUs (AMD EPYC).", "optB88-vdW single point on a slab in our DFT code, with a search for lower electronic states, 2 runs (76 to 80 atoms): 35 to 56 s each on 16 vCPUs (AMD EPYC).", "RPBE single point on a slab in our DFT code, with a search for lower electronic states, 2 runs (76 to 80 atoms): 31 to 51 s each on 16 vCPUs (AMD EPYC, Intel Xeon).", "rev-vdW-DF2 force constants of an adsorbate by finite differences in our DFT code (80 atoms): 405 s on 16 vCPUs (AMD EPYC)."]}